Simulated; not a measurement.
{"formula": "BaSrAu2Sb2", "space_group": "P-3m1", "property": "Mössbauer parameters", "of": {"nucleus": "121Sb"}, "method": {"name": "r²SCAN+rVV10", "program": "dft", "known_error": "In our tests its isomer shifts missed 16 measured ones by 0.5 mm/s on average, and its quadrupole couplings missed 83 measured ones of various elements, three of them Sb's, by 10% in the median."}, "notes": ["The parameters are for atoms at rest. Velocities are for the γ ray of 37.13 keV. The coupling is eQVzz, for the ground level's tabulated quadrupole moment Q of −543 mb (Stone, IAEA, INDC(NDS)-0833, 2021).", "The isomer shift is against InSb, from the density at the nucleus by a straight line that is fitted to the measured shifts of 16 sites. In our tests that line put InSb itself at +0.47 mm/s, and not at zero. How well it ranks similar crystals hasn't been tested.", "Spin–orbit coupling is left out, which can move the gradients at and beside Au and Sb. In our tests it moved some heavy elements' by next to nothing, and Bi's in Bi₂Se₃ by over half."], "structure": {"cell": {"a": 4.737, "c": 8.975}, "sites": [["Ba", "1a", 0, 0, 0], ["Sr", "1b", 0, 0, 0.5], ["Au", "2d", "1/3", "2/3", 0.269], ["Sb", "2d", "1/3", "2/3", 0.7423]], "relaxed_in": "r²SCAN+rVV10", "starting_structure": "a calculated one from the Open Quantum Materials Database"}, "values": {"sites": {"Sb": {"isomer_shift_mm_per_s": 1.2, "quadrupole_coupling_mm_per_s": 10.1, "Vzz_1e21_V_per_m2": -23.0, "asymmetry": 0, "Vzz_axis": "along c"}}}, "ground_state": {"method": "r²SCAN+rVV10", "program": "dft", "energy_above_hull_meV_per_atom": 0, "magnetic_order": "none"}, "notes_on_the_results": {"notes": ["By Löwdin's projections, Sb's valence shell holds 1.55 s and 3.92 p electrons, of which the p orbital along the axis of Vzz holds 1.45 electrons, and the two across it 1.23 each on average. These counts move charge from anions to cations, so they compare only between sites with like neighbours, and to about 0.03 electron. In our tests such counts followed large changes of a gradient, but not always those of about 10%. In a few test crystals an s electron was worth about −19 mm/s of shift, and a p electron +1."]}, "run_times": {"this_property": ["r²SCAN+rVV10 single point with electric field gradients, 2 runs (6 atoms): 8 s (1,344 k-points) and 16 s (2,601 k-points) on 16 vCPUs (AMD EPYC).", "r²SCAN+rVV10 single point (6 atoms, 576 k-points): 21 s on 4 vCPUs (AMD EPYC).", "Together these used 7.8 vCPU-minutes."]}}